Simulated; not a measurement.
{"formula": "YNi2SbO6", "space_group": "R3", "property": "Mössbauer parameters", "of": {"nucleus": "121Sb"}, "method": {"name": "r²SCAN", "program": "dft", "known_error": "In our tests its isomer shifts missed 16 measured ones by 0.5 mm/s on average, and its quadrupole couplings missed 83 measured ones of various elements, three of them Sb's, by 10% in the median."}, "notes": ["Those differ slightly, which adds to the error of any difference between the runs, and can by itself fail a check.", "The parameters are for atoms at rest. Velocities are for the γ ray of 37.13 keV. They are calculated without the U, on the structure and in the magnetic order that r²SCAN+U gave. The coupling is eQVzz, for the ground level's tabulated quadrupole moment Q of −543 mb (Stone, IAEA, INDC(NDS)-0833, 2021).", "The hyperfine field rests on the calculated magnetic order, leaves out its orbital and dipolar parts, and isn't given as a value. At Sb in Pd₂MnSb it was 15% too large (Phys. Rev. C 13, OSTI 7362589).", "The isomer shift is against InSb, from the density at the nucleus by a straight line that is fitted to the measured shifts of 16 sites. In our tests that line put InSb itself at +0.47 mm/s, and not at zero. How well it ranks similar crystals hasn't been tested.", "Spin–orbit coupling is left out, which can move the gradients at and beside Sb. In our tests it moved some heavy elements' by next to nothing, and Bi's in Bi₂Se₃ by over half.", "The gradients are those of the magnetic state, whose order, uneven filling of the orbitals or slight distortion can give a site a gradient or an asymmetry that the structure's symmetry forbids.", "The remaining notes are on the crystal's structure and ground state.", "In our tests on oxides of divalent Mn or Ni, the gap in r²SCAN with a U was mostly too narrow, by up to 1.8 eV.", "r²SCAN+U can choose the wrong magnetic order, or give one to a crystal that really has none."], "structure": {"cell": {"a": 5.279, "c": 14.329}, "sites": [["Y", "3a", 0, 0, 0], ["Ni", "3a", 0, 0, 0.2065], ["Ni", "3a", 0, 0, 0.7131], ["Sb", "3a", 0, 0, 0.5122], ["O", "9b", 0.0075, 0.3516, 0.7807], ["O", "9b", 0.0625, 0.6958, 0.2723]], "relaxed_in": "r²SCAN+U (U = 2.4 eV on Ni)", "starting_structure": "a calculated one from the Alexandria database"}, "values": {"sites": {"Sb": {"isomer_shift_mm_per_s": 7.39, "quadrupole_coupling_mm_per_s": -0.63, "Vzz_1e21_V_per_m2": 1.45, "asymmetry": 0, "Vzz_axis": "along c", "contact_hyperfine_field_T": null}}}, "ground_state": {"method": "r²SCAN+U", "program": "dft", "energy_above_hull_meV_per_atom": 39, "magnetic_order": "ferrimagnetic"}, "notes_on_the_results": {"notes": ["At Sb the calculation gives a contact hyperfine field of size 6.6 T.", "By Löwdin's projections, Sb's valence shell holds 1.02 s and 1.79 p electrons, of which the p orbital along the axis of Vzz holds 0.60 electrons, and the two across it 0.60 each on average. These counts move charge from anions to cations, so they compare only between sites with like neighbours, and to about 0.03 electron. In our tests an imbalance of under 0.2 electron followed the gradient poorly. In a few test crystals an s electron was worth about −19 mm/s of shift, and a p electron +1.", "The remaining notes are on the crystal's structure and ground state.", "Its opposed Ni moments are equal, as in an antiferromagnet, and it counts as ferrimagnetic only because no symmetry relates their sites."]}, "run_times": {"this_property": ["r²SCAN single point, 2 runs (10 atoms, spin-polarised): 14 s (98 k-points) and 28 s (7×7×7 k-mesh) on 4 vCPUs (AMD EPYC).", "r²SCAN single point with electric field gradients (10 atoms, 7×7×7 k-mesh, spin-polarised): 54 s on 4 vCPUs (AMD EPYC).", "r²SCAN single point (10 atoms, 7×7×7 k-mesh, spin-polarised): 62 s on 4 vCPUs (AMD EPYC).", "Together these used 11 vCPU-minutes."]}}